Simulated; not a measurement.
{"formula": "Ba2Ga3Bi2", "space_group": "C2/m", "property": "optical response and colour of a metal", "method": {"name": "r²SCAN+rVV10", "program": "dft", "known_error": "In our tests on 21 metals, its reflectance near 633 nm missed the measured one by 4 percentage points in the median, but by 19 to 28 in copper, TiN and AuAl₂, and in an earlier test by 38 in VN."}, "notes": ["The spectrum is that of independent particles, without local fields or spin–orbit coupling. The free electrons' damping isn't calculated, but taken as 0.1 eV. The transitions between bands are smeared by 0.1 eV, and their lifetimes, which would smooth peaks and dips, are left out.", "A reflectance is a flat surface's at normal incidence, and the colour is that of its mirror reflection in daylight. They and ε are means over polarisations. The film is free-standing and has that mean ε, and the sunlight is AM1.5G. The sphere is far smaller than the wavelength, and a value for a range is a mean over photon energy. The dip is the lowest clear local minimum from 390 to 750 nm, and its place is only rough.", "The lowest plasmon is taken as the first energy at which ε₁ rises through zero with an ε₂ under 2, or under 5 if that zero is sharp. The strongest peak of energy loss can lie far higher. Over 8 eV ε₁ often grazes zero, so the plasmon can be many eV wide, and another zero could have counted. Its energy hasn't been tested against measurement."], "values": {"unscreened_plasma_energy_of_free_electrons_eV": 3.48, "least_unscreened_plasma_energy_over_polarisations_eV": 1.78, "polarisation_of_plasmon_and_onset": "in the direction in which the crystal conducts best", "lowest_plasmon_eV": 10.79, "interband_onset_eV": null, "reflectance_percent": {"450 nm": 49, "550 nm": 47, "633 nm": 47, "650 nm": 48}, "permittivity_at_633_nm": {"ε1": 5.5, "ε2": 17}, "dip_in_reflectance": {"wavelength_nm": 560, "reflectance_percent": 47}, "interband_ε2": {"0.5 eV": 12, "0.75 eV": 8.6, "1 eV": 13, "1.25 eV": 23, "1.5 eV": 21, "2 eV": 17, "3 eV": 15, "5 eV": 6.4}, "colour_CIELAB": {"L*": 75, "a*": 0, "b*": -1, "C*": 1}, "sunlight_absorbed_by_an_opaque_piece_percent": 51, "daylight_through_a_10_nm_film_percent": 26, "width_of_hyperbolic_range_eV": 0.2, "absorption_of_a_small_sphere_in_water_um2_per_um3": {"400 to 700 nm": 13, "700 to 1350 nm": 4.7}, "mean_interband_ε2_from_800_to_2500_nm": 16}, "structure": {"cell": {"a": 12.985, "b": 4.718, "c": 7.115, "beta": 93.03}, "sites": [["Ba", "4i", 0.3539, 0, 0.2821], ["Ga", "2a", 0, 0, 0], ["Ga", "4i", 0.0507, 0, 0.3516], ["Bi", "4i", 0.3564, 0, 0.7866]], "relaxed_in": "r²SCAN+rVV10", "starting_structure": "a calculated one from the Alexandria database"}, "ground_state": {"method": "r²SCAN+rVV10", "program": "dft", "energy_above_hull_meV_per_atom": 88, "magnetic_order": "none"}, "notes_on_the_results": {"notes": ["The free electrons' plasma energy is 3.48 eV (4.2 along b, 4.0 along c and 1.8 perpendicular to the bc plane). The plasmon is given for light polarised in the direction in which the crystal conducts best. That polarisation's ε₁ first rises through zero at 0.79 eV, but with an ε₂ of 15 that is too damped to count as a plasmon. The lowest zero that is sharp, or has little loss, is the plasmon at 10.79 eV.", "Up to 8 eV, the mean ε₂ of the transitions between bands has a local peak of 24 at 1.3 eV. For light polarised in the direction in which the crystal conducts best, the ε₂ of the transitions between bands is already over 1 at 0.3 eV, the lowest energy that is looked at, so no onset is given. A clear window, in which it stays under 1 just above the plasmon, is looked for only where the plasmon lies under 5 eV.", "At 633 nm, by axis, ε is 0.40 + 22i along b, 2.8 + 14i perpendicular to the ab plane and 13 + 14i along a. Depending on the polarisation, the reflectance runs from 43 to 55%, a contrast of 12 points.", "The absorption of a small sphere of it in water has no strong, clear peak between 0.5 and 5 eV, but rises to 87 μm² per μm³ by 5 eV. The sphere's plasmon needs ε₁ near −3.5 and a small ε₂.", "From 0.49 eV to 0.69 eV the crystal is hyperbolic: ε₁ is negative for one polarisation and positive for another, and in both larger in size than ε₂. The loss matters least at 0.53 eV, where ε is −34 + 25i at 5° from c and 8.5 + 6.0i nearly perpendicular to the bc plane. Its lower end is set by the positive ε₁, and just beyond it ε is 6.0 + 6.6i nearly perpendicular to the bc plane. Its upper end is set by the negative ε₁, and just beyond it ε is −14 + 14i at 4° from c."]}, "run_times": {"this_property": ["r²SCAN+rVV10 single point with independent-particle optics (7 atoms, 288 k-points, 144-point k-mesh for the optics, 115 bands, k·p interpolation between the k-points): 32 s on 16 vCPUs (AMD EPYC)."]}}